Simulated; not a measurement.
{"formula": "C11H15BINO4", "space_group": "P2_1", "property": "electric field gradients and quadrupole couplings", "method": {"name": "r²SCAN+rVV10", "program": "dft", "known_error": "In our tests on 74 crystals, 83 quadrupole couplings of various elements lay typically 10% from the measured ones, and within 25% four times in five, though small ones can be far off."}, "notes": ["The gradients are for atoms at rest. Vzz is the tensor's principal value of largest size. A coupling is the size of eQVzz/h, for the isotope's tabulated quadrupole moment Q (Stone, IAEA, INDC(NDS)-0833, 2021). A site's number counts its element's sites in the structure's order.", "Spin–orbit coupling is left out, which can move the gradients at and beside I. In our tests it moved some heavy elements' by next to nothing, and Bi's in Bi₂Se₃ by over half.", "Our tests had no ²H, and no ¹⁴N in a molecule. Where water or a CH₃, NH₃ or NH₄ group turns, a measured coupling is an average, and can be far smaller.", "The remaining notes are on the crystal's structure and ground state.", "In a crystal of molecules, the gap in r²SCAN+rVV10 was typically 35 to 45% narrower than by G₀W₀ in our tests."], "caution": "Some of these results are doubtful; see the notes after them.", "values": {"sites": {"C1": {"Vzz_1e21_V_per_m2": 3.99, "asymmetry": 0.22}, "C2": {"Vzz_1e21_V_per_m2": 1.38, "asymmetry": 0.73}, "C3": {"Vzz_1e21_V_per_m2": 3.35, "asymmetry": 0.14}, "C4": {"Vzz_1e21_V_per_m2": -3.39, "asymmetry": 0.38}, "C5": {"Vzz_1e21_V_per_m2": 2.58, "asymmetry": 0.26}, "C6": {"Vzz_1e21_V_per_m2": 2.63, "asymmetry": 0.25}, "C7": {"Vzz_1e21_V_per_m2": 3.82, "asymmetry": 0.24}, "C8": {"Vzz_1e21_V_per_m2": 0.87, "asymmetry": 0.72}, "C9": {"Vzz_1e21_V_per_m2": 3.65, "asymmetry": 0.51}, "C10": {"Vzz_1e21_V_per_m2": 3.3, "asymmetry": 0.15}, "C11": {"Vzz_1e21_V_per_m2": 3.96, "asymmetry": 0.15}, "H1": {"Vzz_1e21_V_per_m2": 2.82, "asymmetry": 0.04, "isotope": "2H", "quadrupole_coupling_size_MHz": 0.195, "highest_NQR_line_MHz": 0.148}, "H2": {"Vzz_1e21_V_per_m2": 2.7, "asymmetry": 0.08, "isotope": "2H", "quadrupole_coupling_size_MHz": 0.186, "highest_NQR_line_MHz": 0.143}, "H3": {"Vzz_1e21_V_per_m2": 2.78, "asymmetry": 0.01, "isotope": "2H", "quadrupole_coupling_size_MHz": 0.192, "highest_NQR_line_MHz": 0.144}, "H4": {"Vzz_1e21_V_per_m2": 2.65, "asymmetry": 0.03, "isotope": "2H", "quadrupole_coupling_size_MHz": 0.183, "highest_NQR_line_MHz": 0.139}, "H5": {"Vzz_1e21_V_per_m2": 2.89, "asymmetry": 0.06, "isotope": "2H", "quadrupole_coupling_size_MHz": 0.199, "highest_NQR_line_MHz": 0.153}, "H6": {"Vzz_1e21_V_per_m2": 2.79, "asymmetry": 0.04, "isotope": "2H", "quadrupole_coupling_size_MHz": 0.192, "highest_NQR_line_MHz": 0.146}, "H7": {"Vzz_1e21_V_per_m2": 2.88, "asymmetry": 0.07, "isotope": "2H", "quadrupole_coupling_size_MHz": 0.199, "highest_NQR_line_MHz": 0.153}, "H8": {"Vzz_1e21_V_per_m2": 2.8, "asymmetry": 0.01, "isotope": "2H", "quadrupole_coupling_size_MHz": 0.194, "highest_NQR_line_MHz": 0.146}, "H9": {"Vzz_1e21_V_per_m2": 2.67, "asymmetry": 0.06, "isotope": "2H", "quadrupole_coupling_size_MHz": 0.184, "highest_NQR_line_MHz": 0.141}, "H10": {"Vzz_1e21_V_per_m2": 2.44, "asymmetry": 0.1, "isotope": "2H", "quadrupole_coupling_size_MHz": 0.168, "highest_NQR_line_MHz": 0.131}, "H11": {"Vzz_1e21_V_per_m2": 2.68, "asymmetry": 0.05, "isotope": "2H", "quadrupole_coupling_size_MHz": 0.185, "highest_NQR_line_MHz": 0.141}, "H12": {"Vzz_1e21_V_per_m2": 2.72, "asymmetry": 0.01, "isotope": "2H", "quadrupole_coupling_size_MHz": 0.188, "highest_NQR_line_MHz": 0.142}, "H13": {"Vzz_1e21_V_per_m2": 2.87, "asymmetry": 0.04, "isotope": "2H", "quadrupole_coupling_size_MHz": 0.198, "highest_NQR_line_MHz": 0.151}, "H14": {"Vzz_1e21_V_per_m2": 2.73, "asymmetry": 0.06, "isotope": "2H", "quadrupole_coupling_size_MHz": 0.188, "highest_NQR_line_MHz": 0.144}, "H15": {"Vzz_1e21_V_per_m2": 2.7, "asymmetry": 0.1, "isotope": "2H", "quadrupole_coupling_size_MHz": 0.187, "highest_NQR_line_MHz": 0.145}, "B": {"Vzz_1e21_V_per_m2": 3.08, "asymmetry": 0.39, "isotope": "11B", "quadrupole_coupling_size_MHz": 3.02, "highest_NQR_line_MHz": 1.55}, "O1": {"Vzz_1e21_V_per_m2": -11.4, "asymmetry": 0.63, "isotope": "17O", "quadrupole_coupling_size_MHz": 7.07, "highest_NQR_line_MHz": 1.99}, "O2": {"Vzz_1e21_V_per_m2": -12.0, "asymmetry": 0.6, "isotope": "17O", "quadrupole_coupling_size_MHz": 7.43, "highest_NQR_line_MHz": 2.1}, "O3": {"Vzz_1e21_V_per_m2": 8.64, "asymmetry": 0.34, "isotope": "17O", "quadrupole_coupling_size_MHz": 5.35, "highest_NQR_line_MHz": 1.57}, "O4": {"Vzz_1e21_V_per_m2": 9.16, "asymmetry": 0.14, "isotope": "17O", "quadrupole_coupling_size_MHz": 5.67, "highest_NQR_line_MHz": 1.7}, "N": {"Vzz_1e21_V_per_m2": 2.25, "asymmetry": 0.86, "isotope": "14N", "quadrupole_coupling_size_MHz": 1.11, "highest_NQR_line_MHz": 1.07}, "I": {"Vzz_1e21_V_per_m2": 107, "asymmetry": 0.11, "Vzz_axis": "towards a neighbouring C", "isotope": "127I", "quadrupole_coupling_size_MHz": 1782, "highest_NQR_line_MHz": 533}}}, "structure": {"cell": {"a": 6.433, "b": 7.425, "c": 13.503, "beta": 98.89}, "sites": [["C", "2a", 0.0189, 0, 0.1302], ["C", "2a", -0.0071, 0.1221, 0.2193], ["C", "2a", 0.0228, 0.1156, 0.7322], ["C", "2a", 0.0774, 0.744, 0.4306], ["C", "2a", 0.1316, 0.6491, 0.3495], ["C", "2a", 0.1263, 0.3056, 0.569], ["C", "2a", 0.1539, 0.5278, 0.9585], ["C", "2a", 0.2187, 0.1729, 0.2626], ["C", "2a", 0.2291, 0.1777, 0.7357], ["C", "2a", 0.2768, 0.2729, 0.6526], ["C", "2a", 0.3189, 0.2014, 0.169], ["H", "2a", -0.0185, 0.0436, 0.7964], ["H", "2a", 0.024, 0.8589, 0.1517], ["H", "2a", 0.0897, 0.5523, 0.7276], ["H", "2a", 0.097, 0.7427, 0.807], ["H", "2a", 0.167, 0.3789, 0.5054], ["H", "2a", 0.2142, 0.0783, 0.0277], ["H", "2a", 0.2921, 0.6051, 0.3494], ["H", "2a", 0.227, 0.293, 0.3095], ["H", "2a", 0.2644, 0.3261, 0.1308], ["H", "2a", 0.2925, 0.663, 0.1166], ["H", "2a", 0.3301, 0.9383, 0.1174], ["H", "2a", 0.2962, 0.0625, 0.3076], ["H", "2a", 0.4354, 0.3228, 0.6527], ["H", "2a", 0.49, 0.1958, 0.1788], ["H", "2a", 0.4801, 0.0022, 0.9547], ["B", "2a", 0.4018, 0.1381, 0.8283], ["O", "2a", 0.1039, 0.6095, 0.0332], ["O", "2a", 0.3325, 0.4695, 0.9488], ["O", "2a", 0.4023, 0.7107, 0.1715], ["O", "2a", 0.357, 0.0234, 0.9013], ["N", "2a", 0.2311, 0.0479, 0.1031], ["I", "2a", 0.3115, 0.7983, 0.5537]], "relaxed_in": "r²SCAN+rVV10", "starting_structure": "a measured one from the Crystallography Open Database"}, "ground_state": {"method": "r²SCAN+rVV10", "program": "dft", "energy_above_hull_meV_per_atom": 186, "magnetic_order": "none"}, "notes_on_the_results": {"notes": ["Among the atoms of I, Vzz lies along 2 different directions.", "By Löwdin's projections, I's p orbital along the axis of Vzz holds 1.12 electrons, and the two across it 1.95 each on average. These counts move charge from anions to cations, so they compare only between sites with like neighbours, and to about 0.03 electron. In our tests such counts followed large changes of a gradient, but not always those of about 10%.", "Where the asymmetry is near 1, Vzz's sign and axis say little.", "The remaining notes are on the crystal's structure and ground state.", "Its volume ends 7% smaller than in the measured structure from which it began. The calculation leaves out thermal and zero-point expansion."]}, "run_times": {"this_property": ["r²SCAN+rVV10 single point with electric field gradients (66 atoms, 75 k-points): 48 s on 16 vCPUs (Intel Xeon).", "r²SCAN+rVV10 single point (66 atoms, 75 k-points): 80 s on 16 vCPUs (Intel Xeon).", "Together these used 34 vCPU-minutes."]}}